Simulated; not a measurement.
{"formula": "IrPS", "space_group": "P2_13", "property": "self-trapping of a carrier as a small polaron", "of": {"carrier": "electron"}, "method": {"name": "r²SCAN supercell at one k-point, searched from several distortions in PBEsol, with the carrier's self-interaction avoided by taking its energy from an orbital of the distorted, neutral cell and its forces from a run with a twentieth of it", "program": "VASP 6.6.1, with our DFT code for the permittivities", "known_error": "In 34 cases in oxides and halides, of which only three were free holes, it agreed with measurement on whether a carrier traps itself."}, "notes": ["A starting distortion around a single atom was calculated for Ir and P, and for no other element.", "The values leave out spin–orbit coupling.", "The remaining notes are on the crystal's structure and ground state.", "The gap in r²SCAN is typically 20 to 30% too narrow, by our tests."], "structure": {"cell": {"a": 5.667}, "sites": [["Ir", "4a", 0.2562, 0.2562, 0.2562], ["P", "4a", 0.8616, 0.8616, 0.8616], ["S", "4a", 0.64, 0.64, 0.64]], "relaxed_in": "r²SCAN", "starting_structure": "a calculated one from the Materials Project"}, "values": {"trapping_energy_eV": 0.0}, "ground_state": {"method": "r²SCAN", "program": "our DFT code", "energy_above_hull_meV_per_atom": 14, "magnetic_order": "none"}, "notes_on_the_results": {"notes": ["The supercell has 48 atoms, and its images lie 9.8 Å apart. In that cell, at one mean-value k-point, away from Γ, VASP relaxed three starting distortions with PBEsol, in which none bound the electron, and then the likeliest of them with r²SCAN. In r²SCAN, at that k-point, the undistorted cell's lowest empty orbital is 66% on Ir, 20% on S and 14% on P, counting only what lies within spheres about the atoms, which would miss much of it if it is s-like.", "No self-trapped electron was found. From the likeliest starting structure it spread too far to count as localised in both functionals, even when the forces that it exerts on the atoms were artificially increased. So the trapping energy is given as 0. A large polaron, wider than the cell, isn't ruled out.", "The remaining notes are on the crystal's structure and ground state.", "The crystal lies 14 meV per atom above another structure of this formula, one built by analogy with a form of IrSbS, in space group Pca2_1."]}, "run_times": {"this_property": ["Our DFT code, r²SCAN single point (12 atoms, 54 k-points): 9 s on 4 vCPUs (Intel Xeon).", "Our DFT code, r²SCAN DFPT Γ-point phonons, permittivity and Born charges with their ground state (12 atoms, 5×5×5 k-mesh, further k-points of its own for the field's response): 25 s on 16 vCPUs (AMD EPYC)."]}}